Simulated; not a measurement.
{"series": "AlH(CH3)2I* → AlH(CH3)2* + I*, on the clean faces of conductors", "what_changes": "the face", "about": "These values are gathered from the members' own records, and the series may have further members that aren't given here. A pair of members is compared in the methods that have both. The methods disagree on it if two put it in opposite orders, each by more than any stated margin, and it's otherwise too close to tell if one is within that margin. Signs are counted likewise. A percentage is null where the mean size is within the margin. Agreement between methods doesn't show that they're right.", "quantities": [{"quantity": "the reaction's energy, in eV", "methods_and_checks": ["Plane-wave PAW DFT. rev-vdW-DF2 made the structures and vibrations, from starts that learned potentials proposed, and r²SCAN+rVV10, optB88-vdW and RPBE are single points on those structures. optB88-vdW is close kin to rev-vdW-DF2, so their agreement shows little, and RPBE has no dispersion, so it binds large fragments too weakly. A star marks what is adsorbed. Each fragment is alone in its cell on a clean face, where a film that grows is crowded and rough. Energies are electronic, with no zero-point energy unless they say so. Against 9 binding energies of H, O and small molecules on Ru, Rh and Ir, derived from measurements, the mean absolute error was 0.33 eV (29% of the mean size) in rev-vdW-DF2, 0.49 (43%) in r²SCAN+rVV10, 0.33 (29%) in optB88-vdW and 0.29 (25%) in RPBE. In rev-vdW-DF2, all of them were too strong. RPBE's error is mostly that of NH₃ and two alkanes, which it binds too weakly or not at all. In rev-vdW-DF2, 7 differences between them of over 0.2 eV (0.61 on average) were 25% off, and 100% had the right sign. So rev-vdW-DF2 missed our pass mark (0.2 eV and 25%, with differences under 50% off and 85% right in sign). Trends between faces are barely tested. No measured case had a halogen, a precursor or a large ligand, or was on Mo or a compound. In all 26 whole reactions that were checked against tabulated enthalpies (of metal halides, carbonyls and RuO₄), all four methods put the way from the gaseous precursor to the film too far uphill, by a mean 1.6 to 1.9 eV a molecule (47% to 57% of the mean size). Their spread doesn't show this error, and how it's shared among the steps is unknown."], "members": [{"member": "Al₃Sc(111)", "rev-vdW-DF2": -0.3, "r²SCAN+rVV10": -0.37, "optB88-vdW": -0.21}, {"member": "Al₃Ta(110)", "rev-vdW-DF2": -0.37, "r²SCAN+rVV10": -0.52, "RPBE": -0.22}, {"member": "Al₃Ti(110)", "rev-vdW-DF2": 0.02, "r²SCAN+rVV10": -0.07, "optB88-vdW": 0.03, "RPBE": -0.17}, {"member": "γ-TiAl(110)", "rev-vdW-DF2": -0.04, "r²SCAN+rVV10": -0.05, "optB88-vdW": -0.07, "RPBE": -0.3}, {"member": "η₂-CuAl(001)", "rev-vdW-DF2": -0.24, "r²SCAN+rVV10": -0.34, "optB88-vdW": -0.14, "RPBE": -0.06}, {"member": "θ-CuAl₂(001)", "rev-vdW-DF2": -0.04, "r²SCAN+rVV10": -0.21, "optB88-vdW": 0.05, "RPBE": 0.05}, {"member": "θ-CuAl₂(101)", "note": "AlH(CH3)2I* is 0.22 eV higher in rev-vdW-DF2 in the lowest pose found with no bond past the usual limit.", "rev-vdW-DF2": -0.02, "r²SCAN+rVV10": 0.02, "optB88-vdW": -0.06, "RPBE": -0.08}]}, {"quantity": "the barrier, as the rise from the reactants to the highest of them, the top and the products, in eV"}]}